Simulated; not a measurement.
{"formula": "Ba2Pt12Ga7", "space_group": "P-6", "property": "Bader charges", "method": {"name": "r²SCAN, with Bader's analysis of the density", "program": "our DFT code", "known_error": "In our tests on over 100 crystals, our DFT code's and VASP's mean charges of an element differed by 0.01 e in the median, and by about 0.3 e at most, in perchlorates, where our DFT code's match a calculation with all the electrons."}, "notes": ["Sites are numbered by element in the order of the structure's list, and are given only where an element's atoms differ by 0.05 e or more.", "A Bader charge is not an oxidation state: in a salt it's usually smaller, and in an alloy it also counts how the atoms share the space.", "Our own script averages the atoms' charges, and gives any maximum of the density on a bond between two like atoms of a non-metal or metalloid to those atoms.", "Electrons between the atoms, as in an electride, count as an atom's unless the density has a maximum there.", "The values leave out spin–orbit coupling."], "values": {"mean_charges_e": {"Ba": 1.3, "Pt": -0.66, "Ga": 0.76}, "charges_of_unlike_sites_e": {"Pt1": -0.85, "Pt2": -0.61, "Pt3": -0.63, "Pt4": -0.54, "Ga1": 0.91, "Ga2": 0.72, "Ga3": 0.74}, "mean_basin_volumes_Å3": {"Ba": 22.4, "Pt": 20.0, "Ga": 11.8}}, "structure": {"cell": {"a": 10.115, "c": 4.152}, "sites": [["Ba", "1a", 0, 0, 0], ["Ba", "1d", "1/3", "2/3", 0.5], ["Pt", "3j", 0.138, 0.3863, 0], ["Pt", "3j", 0.3871, 0.1935, 0], ["Pt", "3k", 0.0276, 0.7526, 0.5], ["Pt", "3k", 0.5605, 0.1363, 0.5], ["Ga", "1e", "2/3", "1/3", 0], ["Ga", "3j", 0.038, 0.5791, 0], ["Ga", "3k", 0.2739, 0.0189, 0.5]], "relaxed_in": "r²SCAN", "starting_structure": "a calculated one from the Alexandria database"}, "ground_state": {"method": "r²SCAN", "program": "our DFT code", "energy_above_hull_meV_per_atom": 64, "magnetic_order": "none"}, "run_times": {"this_property": ["Our DFT code, r²SCAN single point with Bader charges (21 atoms, 300 k-points): 65 s on 16 vCPUs (Intel Xeon)."]}}